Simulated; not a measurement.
{"formula": "Rb2Sn2Te3", "space_group": "C2/c", "property": "Mössbauer parameters", "of": {"nucleus": "119Sn"}, "method": {"name": "r²SCAN+rVV10", "program": "dft", "known_error": "In our tests its isomer shifts missed 27 measured ones by 0.12 mm/s on average, and its splittings were typically a quarter off, and too large for tin(II)."}, "notes": ["The parameters are for atoms at rest. Velocities are for the γ ray of 23.87 keV. The splitting has the sign of eQVzz, for the excited level's tabulated quadrupole moment Q of −132 mb (Stone, IAEA, INDC(NDS)-0833, 2021).", "The isomer shift is against CaSnO₃ or SnO₂, from the density at the nucleus by a straight line that is fitted to the measured shifts of 27 sites. How well it ranks similar crystals hasn't been tested.", "Spin–orbit coupling is left out, which can move the gradients at and beside Sn and Te. In our tests it moved some heavy elements' by next to nothing, and Bi's in Bi₂Se₃ by over half.", "The remaining notes are on the crystal's structure and ground state.", "Without spin–orbit coupling, a narrow gap in r²SCAN+rVV10 of a compound of Sb, Te, Hg or Tl can be too wide as well as too narrow."], "structure": {"cell": {"a": 13.722, "b": 9.833, "c": 8.413, "beta": 104.21}, "sites": [["Rb", "8f", 0.0991, 0.2015, 0.0481], ["Sn", "8f", 0.1731, 0.4301, 0.5334], ["Te", "4e", 0, 0.484, 0.25], ["Te", "8f", 0.1691, 0.1579, 0.6533]], "relaxed_in": "r²SCAN+rVV10", "starting_structure": "a calculated one from the Open Quantum Materials Database"}, "values": {"sites": {"Sn": {"isomer_shift_mm_per_s": 3.24, "quadrupole_splitting_mm_per_s": 0.95, "Vzz_1e21_V_per_m2": -11.4, "asymmetry": 0.28, "Vzz_axis": "at 16° to its shortest bond (to Te)"}}}, "ground_state": {"method": "r²SCAN+rVV10", "program": "dft", "energy_above_hull_meV_per_atom": 57, "magnetic_order": "none"}, "notes_on_the_results": {"notes": ["By Löwdin's projections, Sn's valence shell holds 1.82 s and 2.09 p electrons, of which the p orbital along the axis of Vzz holds 0.77 electrons, and the two across it 0.66 each on average. These counts move charge from anions to cations, so they compare only between sites with like neighbours, and to about 0.03 electron. In our tests an imbalance of under 0.2 electron followed the gradient poorly. In a few test crystals an s electron was worth about +3.6 mm/s of shift, and a p electron −0.4."]}, "run_times": {"this_property": ["r²SCAN+rVV10 single point with electric field gradients (14 atoms, 80 k-points): 12 s on 16 vCPUs (Intel Xeon).", "r²SCAN+rVV10 single point (14 atoms, 80 k-points): 25 s on 16 vCPUs (Intel Xeon).", "Together these used 9.9 vCPU-minutes."]}}